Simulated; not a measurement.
{"formula": "CrSnF4", "space_group": "C2/c", "property": "lattice thermal conductivity", "of": {"temperature_K": 300}, "method": {"name": "the phonons' Boltzmann equation with three-phonon, four-phonon and isotope scattering but none by spins, and wave-like tunnelling between branches, on forces from r²SCAN+U", "program": "The DFT code, phono3py 4.13 and FourPhonon 1.3, with our own scripts for the force constants", "known_error": "In our test of r²SCAN near 300 K on 7 crystals with such strongly damped phonons, it was typically a factor of 1.4 from the measured value, and mostly too low. None of those was a metal or a magnet, or held hydrogen."}, "notes": ["The crystal is taken as perfectly ordered, and any mixing of its elements on one kind of site, as in a solid solution, would usually lower the conductivity, and greatly if their masses differ widely.", "The conductivity is a mean over directions, for the perfect lattice as it is at 0 K, whether or not that survives to this temperature.", "The force constants were fitted to the forces in 58 randomly displaced supercells, with Born charges found by perturbation theory with PBEsol+U, on the crystal as relaxed in that, with a U of 2.8 eV on Cr.", "The forces are those of the antiferromagnetic state that was calculated, at 0 K. Heat that the spins carry is left out, and so is their scattering of phonons. That scattering would lower the lattice's part, above all where the spins are disordered. In our test at 300 K, MnF₂, MnO and MnTe, and NiO and Fe₂O₃ with a U, came out at 0.7 to 1.4 times their measured conductivities, but Cr₂O₃ at 3.4 times.", "The strongest bonds set the cubic forces' share, which says little of a loosely held atom.", "The carriers' medians are weighted by the heat that each mode carries, and that of the free path needn't be the product of the other two. These medians follow whichever modes still carry the heat, so more scattering can raise them.", "The carriers' speed along a direction is only its part that way, and the figures that name no direction are of the mean.", "Branches are counted from the lowest at each wavevector.", "The phonons' mesh has 726 wavevectors, and a listed mode's share of the heat is that of all its equivalent wavevectors together. The modes nearest Γ also stand for the longer waves that the mesh misses, so their shares, and those of the lowest frequencies, depend on the mesh.", "Tunnelling between branches is in the conductivity, and is left out of the shares of the heat and of the medians.", "An element's sites are numbered in the order in which the structure lists them.", "The heat capacity and the diffusivity too are the vibrations' alone.", "Wavevectors q are in the reciprocal axes of the conventional cell.", "The values leave out spin–orbit coupling.", "The remaining notes are on the crystal's structure and ground state.", "In our tests on five chlorides and bromides, the gap in r²SCAN with a U was up to 1.5 eV too narrow. We have tested no fluoride, whose gap may be several eV too narrow.", "r²SCAN+U can choose the wrong magnetic order, or give one to a crystal that really has none."], "caution": "Some of these results are doubtful; see the notes after them.", "structure": {"cell": {"a": 14.036, "b": 4.958, "c": 5.358, "beta": 111.41}, "sites": [["Cr", "4c", 0.25, 0.25, 0], ["Sn", "4e", 0, 0.2471, 0.25], ["F", "8f", 0.0855, 0.072, 0.9926], ["F", "8f", 0.1969, 0.4381, 0.6484]], "relaxed_in": "r²SCAN+U (U = 1 eV on Cr)", "starting_structure": "a calculated one from the Alexandria database"}, "values": {"conductivity_W_per_m_K": 2.0, "conductivity_by_axis_W_per_m_K": {"a": 1.3, "b": 2.0, "c": 3.2}, "principal_conductivities_W_per_m_K": [0.89, 2.0, 3.2], "isotopically_pure_conductivity_W_per_m_K": 2.0, "conductivity_in_100_nm_grains_W_per_m_K": 1.8, "conductivity_by_axis_within_one_100_nm_grain_W_per_m_K": {"a": 1.1, "b": 1.8, "c": 2.9}, "frequency_below_which_heat_is_carried_in_100_nm_grains_cm-1": {"50%": 57, "90%": 327}, "percent_of_heat_by_the_lowest_three_branches_in_100_nm_grains": 49, "lattice_thermal_diffusivity_mm2_per_s": 0.81, "isochoric_heat_capacity_MJ_per_m3_K": 2.52, "heat_carriers": {"median_free_path_nm": 7.1, "median_speed_km_per_s": 2.0, "median_lifetime_ps": 3.2, "percent_of_heat_capacity_that_carries_half_the_heat": 2.3}, "heat_carriers_along_the_best_direction": {"median_speed_km_per_s": 1.8, "median_lifetime_ps": 3.2, "percent_of_heat_capacity_that_carries_half_the_heat": 1.4}, "heat_carriers_along_the_worst_direction": {"median_speed_km_per_s": 1.2, "median_lifetime_ps": 4.2, "percent_of_heat_capacity_that_carries_half_the_heat": 0.57}, "frequency_below_which_heat_is_carried_cm-1": {"50%": 49, "90%": 317}, "percent_of_heat_by_frequency_cm-1": {"0 to 50": 50, "50 to 100": 22, "100 to 150": 7, "150 to 200": 4, "200 to 250": 3, "250 to 300": 3, "300 to 350": 4, "350 to 400": 2, "over 400": 5}, "percent_of_heat_by_branch": {"1": 17, "2": 21, "3": 17, "4": 5, "5": 10, "6": 1, "7 to 36": 29}, "modes_that_carry_the_most_heat": [{"branch": 3, "at": "q = (0, 1/11, 0)", "equivalent_wavevectors": 2, "frequency_cm-1": 21, "speed_km_per_s": 3.4, "lifetime_ps": 34, "percent_of_heat": 2.6}, {"branch": 3, "at": "q = (0, 0, 1/11)", "equivalent_wavevectors": 2, "frequency_cm-1": 23, "speed_km_per_s": 3.8, "lifetime_ps": 22, "percent_of_heat": 2.1}, {"branch": 2, "at": "q = (0, 1/11, 1/11)", "equivalent_wavevectors": 4, "frequency_cm-1": 18, "speed_km_per_s": 2.1, "lifetime_ps": 36, "percent_of_heat": 1.9}, {"branch": 2, "at": "q = (0, 0, 1/11)", "equivalent_wavevectors": 2, "frequency_cm-1": 15, "speed_km_per_s": 2.6, "lifetime_ps": 33, "percent_of_heat": 1.4}, {"branch": 2, "at": "q = (1/3, 1/11, −1/11)", "equivalent_wavevectors": 4, "frequency_cm-1": 21, "speed_km_per_s": 2.1, "lifetime_ps": 22, "percent_of_heat": 1.2}, {"branch": 2, "at": "q = (0, 1/11, 0)", "equivalent_wavevectors": 2, "frequency_cm-1": 15, "speed_km_per_s": 2.0, "lifetime_ps": 42, "percent_of_heat": 1.2}, {"branch": 1, "at": "q = (1/3, 0, −1/11)", "equivalent_wavevectors": 2, "frequency_cm-1": 19, "speed_km_per_s": 2.3, "lifetime_ps": 24, "percent_of_heat": 1.1}, {"branch": 3, "at": "q = (0, 1/11, 1/11)", "equivalent_wavevectors": 4, "frequency_cm-1": 30, "speed_km_per_s": 2.9, "lifetime_ps": 9.4, "percent_of_heat": 0.9}], "heat_capacity_weighted_anharmonic_linewidth_percent_of_frequency": 5.1, "cubic_forces_at_classical_thermal_displacements_percent_of_harmonic": 21, "four_phonon_percent_of_heat_carrying_phonons_scattering": 12, "tunnelling_percent_of_conductivity": 19}, "ground_state": {"method": "r²SCAN+U", "program": "dft", "energy_above_hull_meV_per_atom": 82, "magnetic_order": "antiferromagnetic"}, "notes_on_the_results": {"notes": ["The direction of the lowest principal value lies 3° from the normal to b and c.", "The conductivity would be 12% higher without four-phonon scattering, and 2% lower in the relaxation-time approximation.", "Our own correction for the longest sound waves, which phono3py's mesh samples poorly, gives 7% of the conductivity.", "The grains' walls are taken to scatter every phonon. The conductivity in grains includes 0.40 W/(m K) of tunnelling, which was calculated again with the walls' scattering added to the modes' widths. The values by axis within one grain include tunnelling.", "Tunnelling isn't calculated again for the mean values without four-phonon scattering and with one isotope of each element, but is held at 0.40 W/(m K).", "By the fitted force constants, the lowest optical mode at Γ is 29 cm⁻¹, moving the atoms mostly along c, with 42% of its kinetic energy on F (29% on F2 and 13% on F1), 35% on Cr and 24% on Sn; and the lowest mode of the waves that double the cell, at the zone-boundary point q = (1, 0, 0), is 23 cm⁻¹, with 55% of its kinetic energy on Sn, 23% on F (18% on F2) and 22% on Cr. Under 40 cm⁻¹ the fit can be off by tens of cm⁻¹, and can hide a weak instability. A mode can be low because its atoms are heavy, so these shares needn't show which atom is held most loosely.", "At 300 K its phonons are strongly damped. Heat then also shifts their frequencies, which is left out, and can change the value by a third or more.", "A separate calculation of its harmonic spectrum, by frozen waves, found no imaginary mode at its own wavevectors.", "The remaining notes are on the crystal's structure and ground state.", "The crystal's relaxation began in space group P-1 with 12 atoms in the primitive cell, and ended within 0.03 Å of the higher symmetry of space group C2/c."]}, "run_times": {"this_property": ["Drawing of randomly displaced supercells: 2 s on 4 vCPUs (AMD EPYC).", "r²SCAN+U single point, 62 runs (spin-polarised): from 44 s (96 atoms, 4 k-points) to 2.3 min (96 atoms, 12 k-points) on 16 vCPUs (AMD EPYC), summing to 93 min.", "PBEsol+U single point, 4 runs (24 atoms, spin-polarised): from 9 s (18 k-points, light settings) to 15 s (32 k-points) on 4 vCPUs (AMD EPYC), summing to 45 s.", "PBEsol+U search for the lowest filling of the orbitals, 2 runs (24 atoms, 9 k-points, spin-polarised, light settings): 6 to 7 s each on 4 vCPUs (AMD EPYC).", "PBEsol+U relaxation, 2 runs (24 atoms, spin-polarised): 18 s (32 k-points, 9 steps) and 18 s (120 k-points, 2 steps) on 16 vCPUs (AMD EPYC).", "PBEsol+U single point with band energies, 2 runs (24 atoms, 120 k-points, spin-polarised): 12 s (bands at 20 k-points) and 29 s (bands at 88 k-points) on 16 vCPUs (AMD EPYC).", "PBEsol+U DFPT permittivity and Born charges with their ground state (24 atoms, 50 k-points, further k-points of its own for the field's response, spin-polarised): 44 s on 16 vCPUs (AMD EPYC).", "phono3py and FourPhonon, phonon Boltzmann transport with three-phonon scattering and randomly sampled four-phonon processes, after a fit of force constants to given forces (12 atoms, 726 three-phonon q-points): 5.7 min on 16 vCPUs (AMD EPYC).", "Together these used 27 vCPU-hours."]}}